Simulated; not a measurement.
{"formula": "La2MgHfO6", "space_group": "P2_1/c", "property": "band gap under pressure", "method": {"name": "r²SCAN, from cells of slightly less and more volume with the shape and atoms relaxed, at 0 K", "program": "dft", "known_error": "In our tests of r²SCAN on nine mostly stiff crystals without moments, the gap's dE/d ln V was on average 1.0 eV from the measured one and its dE/dP 7 meV per GPa, though a soft crystal's error per GPa can be many times that."}, "notes": ["The slopes leave out spin–orbit coupling, which can change them.", "The remaining notes are on the crystal's structure and ground state.", "The gap in r²SCAN is typically 20 to 30% too narrow, by our tests."], "caution": "Some of these results are doubtful; see the notes after them.", "values": {"gap_slope_with_pressure_meV_per_GPa": 7.1, "gap_slope_with_log_volume_eV": -1.06, "least_direct_gap_slope_with_log_volume_eV": -0.79, "hydrostatic_bulk_modulus_GPa": 150}, "structure": {"cell": {"a": 5.66, "b": 5.761, "c": 9.833, "beta": 124.92}, "sites": [["La", "4e", 0.2384, 0.0419, 0.7489], ["Mg", "2a", 0, 0, 0], ["Hf", "2d", 0.5, 0, 0.5], ["O", "4e", 0.1581, 0.2042, 0.451], ["O", "4e", 0.2443, 0.7079, 0.4484], ["O", "4e", 0.3463, 0.0296, 0.2516]], "relaxed_in": "r²SCAN", "starting_structure": "a calculated one from the Alexandria database"}, "ground_state": {"method": "r²SCAN", "program": "dft", "energy_above_hull_meV_per_atom": 0, "band_gap_eV": 4.99, "band_gap_with_spin_orbit_eV": 4.99, "magnetic_order": "none"}, "notes_on_the_results": {"notes": ["With 2% less and more volume (steps of 0.02 in ln V), and the shape and atoms relaxed, the pressure changes by +3.14 and −2.88 GPa, which is a bulk modulus of 150 GPa. Each 1% of volume changes a by 0.26%, b by 0.39% and c by 0.32%, and the angles too.", "The r²SCAN gap changes by +20 meV when squeezed and by −22 meV when stretched, so dE/d ln V is −1.06 eV and dE/dP is 7.1 meV per GPa.", "The least direct gap changes by +14 meV when squeezed and by −17 meV when stretched, so its dE/d ln V is −0.79 eV and its dE/dP is 5.3 meV per GPa.", "A slope of under 1 eV in the volume is within the method's error, so even its sign is unsure."]}, "run_times": {"this_property": ["r²SCAN relaxation in a fixed cell, 9 runs (20 atoms, 150 k-points): from 9 s (1 step) to 28 s (4 steps) on 16 vCPUs (AMD EPYC), summing to 2.5 min.", "r²SCAN single point with band energies, 3 runs (20 atoms, 36 k-points, bands at 58 k-points): 9 to 11 s each on 16 vCPUs (AMD EPYC), summing to 30 s.", "Together these used 48 vCPU-minutes."]}}